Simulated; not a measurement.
{"formula": "In(SO4)(OH)", "space_group": "C2/c", "property": "electric field gradients and quadrupole couplings", "method": {"name": "r²SCAN", "program": "dft", "known_error": "In our tests on 74 crystals, 83 quadrupole couplings of various elements lay typically 10% from the measured ones, and within 25% four times in five, though small ones can be far off."}, "notes": ["The gradients are for atoms at rest. Vzz is the tensor's principal value of largest size. A coupling is the size of eQVzz/h, for the isotope's tabulated quadrupole moment Q (Stone, IAEA, INDC(NDS)-0833, 2021). A site's number counts its element's sites in the structure's order.", "Spin–orbit coupling is left out, which can move the gradients at and beside In. In our tests it moved some heavy elements' by next to nothing, and Bi's in Bi₂Se₃ by over half.", "Our tests had no ²H. Where water or a CH₃, NH₃ or NH₄ group turns, a measured coupling is an average, and can be far smaller.", "The remaining notes are on the crystal's structure and ground state.", "The gap in r²SCAN is typically 20 to 30% too narrow, by our tests."], "caution": "Some of these results are doubtful; see the notes after them.", "values": {"sites": {"In": {"Vzz_1e21_V_per_m2": -14.1, "asymmetry": 0.25, "Vzz_axis": "towards a neighbouring O", "isotope": "115In", "quadrupole_coupling_size_MHz": 263, "highest_NQR_line_MHz": 43.5}, "H": {"Vzz_1e21_V_per_m2": 4.09, "asymmetry": 0.12, "isotope": "2H", "quadrupole_coupling_size_MHz": 0.283, "highest_NQR_line_MHz": 0.22}, "S": {"Vzz_1e21_V_per_m2": -0.65, "asymmetry": 0.96, "isotope": "33S", "quadrupole_coupling_size_MHz": 1.09, "highest_NQR_line_MHz": 0.621}, "O1": {"Vzz_1e21_V_per_m2": -13.7, "asymmetry": 0.54, "isotope": "17O", "quadrupole_coupling_size_MHz": 8.48, "highest_NQR_line_MHz": 2.42}, "O2": {"Vzz_1e21_V_per_m2": 14.7, "asymmetry": 0.22, "isotope": "17O", "quadrupole_coupling_size_MHz": 9.11, "highest_NQR_line_MHz": 2.71}, "O3": {"Vzz_1e21_V_per_m2": 14.9, "asymmetry": 0.1, "isotope": "17O", "quadrupole_coupling_size_MHz": 9.2, "highest_NQR_line_MHz": 2.75}}}, "structure": {"cell": {"a": 7.757, "b": 7.36, "c": 7.725, "beta": 119.97}, "sites": [["In", "4c", 0.25, 0.25, 0], ["H", "4e", 0, 0.5141, 0.25], ["S", "4e", 0, 0.141, 0.25], ["O", "4e", 0, 0.6457, 0.25], ["O", "8f", 0.0921, 0.2626, 0.1672], ["O", "8f", 0.1532, 0.0272, 0.4107]], "relaxed_in": "r²SCAN", "starting_structure": "a guess, made by putting other elements into another crystal's structure, and relaxing or resizing it with learned potentials"}, "ground_state": {"method": "r²SCAN", "program": "dft", "energy_above_hull_meV_per_atom": 0, "magnetic_order": "none"}, "notes_on_the_results": {"notes": ["By Löwdin's projections, In's p orbital along the axis of Vzz holds 0.36 electrons, and the two across it 0.36 each on average. These counts move charge from anions to cations, so they compare only between sites with like neighbours, and to about 0.03 electron. In our tests an imbalance of under 0.2 electron followed the gradient poorly.", "Where the asymmetry is near 1, Vzz's sign and axis say little."]}, "run_times": {"this_property": ["r²SCAN single point with electric field gradients (16 atoms, 200 k-points): 8 s on 16 vCPUs (Intel Xeon).", "r²SCAN single point (16 atoms, 200 k-points): 11 s on 16 vCPUs (Intel Xeon).", "Together these used 5.1 vCPU-minutes."]}}